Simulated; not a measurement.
{"formula": "Sr3Ag3Zn8", "space_group": "Immm", "property": "electric field gradients and quadrupole couplings", "method": {"name": "r²SCAN", "program": "dft", "known_error": "In our tests on 74 crystals, 83 quadrupole couplings of various elements lay typically 10% from the measured ones, and within 25% four times in five, though small ones can be far off."}, "notes": ["The gradients are for atoms at rest. Vzz is the tensor's principal value of largest size. A coupling is the size of eQVzz/h, for the isotope's tabulated quadrupole moment Q (Stone, IAEA, INDC(NDS)-0833, 2021). A site's number counts its element's sites in the structure's order."], "caution": "Some of these results are doubtful; see the notes after them.", "values": {"sites": {"Sr1": {"Vzz_1e21_V_per_m2": 1.65, "asymmetry": 0.24, "isotope": "87Sr", "quadrupole_coupling_size_MHz": 12.2, "highest_NQR_line_MHz": 2.02}, "Sr2": {"Vzz_1e21_V_per_m2": -3.42, "asymmetry": 0.17, "isotope": "87Sr", "quadrupole_coupling_size_MHz": 25.2, "highest_NQR_line_MHz": 4.19}, "Ag1": {"Vzz_1e21_V_per_m2": 4.15, "asymmetry": 0.42}, "Ag2": {"Vzz_1e21_V_per_m2": 8.68, "asymmetry": 0.46}, "Zn1": {"Vzz_1e21_V_per_m2": 4.13, "asymmetry": 0.36, "Vzz_axis": "at 73° to its shortest bond (to Zn)", "isotope": "67Zn", "quadrupole_coupling_size_MHz": 12.2, "highest_NQR_line_MHz": 3.57}, "Zn2": {"Vzz_1e21_V_per_m2": -3.13, "asymmetry": 0.66, "Vzz_axis": "at 60° to its shortest bond (to Zn)", "isotope": "67Zn", "quadrupole_coupling_size_MHz": 9.25, "highest_NQR_line_MHz": 2.59}}}, "structure": {"cell": {"a": 4.511, "b": 9.43, "c": 13.48}, "sites": [["Sr", "2a", 0, 0, 0], ["Sr", "4i", 0, 0, 0.3072], ["Ag", "2d", 0.5, 0, 0.5], ["Ag", "4h", 0, 0.2178, 0.5], ["Zn", "8l", 0, 0.2787, 0.1306], ["Zn", "8l", 0, 0.3556, 0.3268]], "relaxed_in": "r²SCAN", "starting_structure": "a calculated one from the Alexandria database"}, "ground_state": {"method": "r²SCAN", "program": "dft", "energy_above_hull_meV_per_atom": 52, "magnetic_order": "none"}, "notes_on_the_results": {"notes": ["At Sr1, Sr2, Ag1 and Ag2, a coarser mesh of k-points may change the gradient by up to a quarter, or by 0.04 × 10²¹ V/m² where it is small."]}, "run_times": {"this_property": ["r²SCAN single point with electric field gradients, 2 runs (14 atoms): 14 s (324 k-points) and 17 s (675 k-points) on 16 vCPUs (AMD EPYC)."]}}